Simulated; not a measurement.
{"formula": "Zn3BeS4", "space_group": "I-42m", "property": "barrier to an ion's migration", "of": {"ion": "S", "charge": -2, "mechanism": "vacancy", "path": "the easiest that leads in all three directions"}, "method": {"name": "r²SCAN in a supercell, on paths from nudged elastic bands in the learned potential PET-MAD", "program": "The DFT code, with UPET 0.3.1 and ASE 3.30 for the paths", "known_error": "For doubly charged ions in crystals without moments we have compared only four barriers with measurements, which plain r²SCAN missed by 0.1 to 0.3 eV, three of them too low."}, "notes": ["The barrier is the least energy, above the lowest form of one isolated vacancy, at which the hops that were found join into one network in three directions. The energy to make the vacancy, its binding to other defects, and zero-point motion are left out.", "The supercell has 64 atoms and repeats every 10.5 Å, with the crystal's lattice held. The vacancy is made by removing S²⁻, against a uniform background charge, so no polaron goes with it.", "The potential's own figures come from structures that the learned potential PET-MAD relaxed and DFT didn't. The potential was trained on r²SCAN, and has no notion of charge.", "The limiting hop is that of DFT's path, and needn't be the one that sets the potential's own barrier.", "Within one search, any second potential only recalculates the energies, with no atom moved, and its figures aren't given here.", "The search follows a limited number of forms and hops, and can miss a lower path.", "Fixed settings of the search for hops, unless a run says otherwise: BFGS relaxes the defect's forms to 0.015 eV/Å or for 150 steps, whichever comes first. Each hop is first relaxed halfway along, in up to 5 of the roomiest ways past the atoms in between. Only hops that may bear on a barrier, and a few more, get a band, by one of those ways. Another way gets one only if its middle lies below that band's top, so a lower way can be missed. A band starts with 5 to 9 images between its ends, and has springs of 1 eV/Å² and the improved tangent. FIRE moves it to 0.3 eV/Å or for 25 steps, and then, with its top image climbing and looser limits for the others, to 0.04 eV/Å or for 80 steps. A band that passes a resting place is split there. A top image that hasn't settled is then moved on its own, by BFGS. A hop is given up if its ends relax to other places, if over 0.12 eV/Å is left on its top image, or if an atom jumps over 2.2 Å between images. In a larger cell BFGS relaxes each form and saddle to 0.01 eV/Å or for 110 steps, with a saddle kept from moving along its unstable mode, or along its band if none is found. It counts as lost there if its fastest atom's distance to one of its 4 nearest neighbours changes by over 0.3 Å. Any band still running 120 minutes into the search is stopped, and so is any relaxation at 180 minutes.", "Fixed settings of the denser bands in PET-MAD: up to 12 hops that still have no saddle, and may decide the easiest path or the barrier that was asked for, get such bands from two starts, and keep the lower. Those have 7 to 35 images between their ends, whatever number the run has set, and springs of 5 eV/Å². FIRE moves them whole for up to 250 steps, and only then do their top images climb, by BFGS. They are given up 220 minutes into the search, and in this potential the search's other two limits on time are 180 minutes longer than usual.", "Fixed settings of DFT's correction of a hop: it takes up to 10 quasi-Newton steps, which start from the potential's force constants and move no atom over 0.2 Å. They end once the next is predicted to change the energy by under 0.02 eV, or 0.06 after the last that is allowed, and that change is added. A saddle whose first forces reach 0.15 eV/Å (rms) is also tested by a step off it, if any step is left.", "The remaining notes are on the crystal's structure and ground state.", "The gap in r²SCAN is typically 20 to 30% too narrow, by our tests."], "caution": "Some of these results are doubtful; see the notes after them.", "values": {"barrier_in_all_three_directions_eV": 1.8, "hops_calculated_in_DFT": [{"between": "two S sites", "length_Å": 3.82, "saddle_above_the_lowest_form_eV": 1.71}, {"between": "two S sites", "length_Å": 3.48, "direction": "along ⟨201⟩", "saddle_above_the_lowest_form_eV": 1.8}, {"between": "two S sites", "length_Å": 3.74, "direction": "in the ac plane", "saddle_above_the_lowest_form_eV": 2.2}], "neighbours_of_the_moving_ion": {"at_the_limiting_saddle": "1 Be at 1.97 Å and 4 Zn at 2.67 to 2.89 Å", "nearest_other_atom_there": "S at 3.23 Å", "nearest_Be_there_had_they_not_moved": "1.64 Å", "nearest_Be_when_it_is_on_its_lattice_site": "1 at 2.13 Å"}, "by_the_learned_potential_alone": {"barrier_in_all_three_directions_without_size_correction_eV": null, "energies_along_the_limiting_hop_without_size_correction_eV": [0.0, 0.39, 1.89, 2.66, 3.04, 2.54, 1.42, 1.24, 0.01], "limiting_hop_bows_by_Å": 0.4}}, "structure": {"cell": {"a": 5.262, "c": 10.485}, "sites": [["Zn", "2a", 0, 0, 0], ["Zn", "4d", 0, 0.5, 0.25], ["Be", "2b", 0, 0, 0.5], ["S", "8i", 0.2329, 0.2329, 0.382]], "relaxed_in": "r²SCAN", "starting_structure": "a calculated one from the Alexandria database"}, "ground_state": {"method": "r²SCAN", "program": "dft", "energy_above_hull_meV_per_atom": 12, "magnetic_order": "none"}, "notes_on_the_results": {"notes": ["The barrier isn't corrected for the strain between the defect and its periodic copies, which is often worth 0.1 eV. The potential's correction, from a cell of 320 atoms (19.7 Å), wasn't applied, since the potential misses r²SCAN's energy for a form or saddle here by over 0.2 eV. With the larger cell's energies, the potential's own barrier would go from 3.08 to 1.95 eV. No elastic band was run there, and its forms and saddles were only relaxed again, so one of them may have turned into another. By a sum over point charges, the charge's interaction with its copies makes the barrier too high by about 0.5 eV divided by the static permittivity, which wasn't calculated.", "On the potential's vacancy and saddle, r²SCAN found forces of 0.15 eV/Å (rms). Relaxing them in r²SCAN moved atoms by up to 1.10 Å. That took 7 steps for the vacancy and 1 step for the saddle.", "Of 8 candidate hops, the potential has a finished band for 7. With no correction for the cell's size, it has the limiting hop's top at 3.04 eV. The lowest hops that this calculation left to the potential are one of 3.47 Å along ⟨110⟩, with its top at 2.63 eV; one of 3.98 Å along ⟨110⟩, at 3.16 eV; one of 3.73 Å in the ab plane, at 3.65 eV. Those with no finished band include one of 5.25 Å along c, whose roughly relaxed middle lies at 5.23 eV.", "The easiest path, which crosses the crystal in the ab plane, takes 1.71 eV, by a calculation that rests partly on structures which only the potential relaxed.", "The potential's own barrier has no value, since the top of a hop that may decide the barrier changes from 3.08 to 1.91 eV between supercells of 64 and 320 atoms. Taken as they stand, its energies give 3.08 eV in this supercell. The potential's own barrier is rough, as any over 3 eV is, since a potential learns few cells that are so squeezed."]}, "run_times": {"this_property": ["The learned potential PET-MAD, relaxations and nudged elastic bands for a vacancy's hops, then single points of the smaller cell in PET-OMat (63 atoms, at least 7 paths, minima and saddles relaxed again with 319 atoms): 7.3 min on 16 vCPUs (AMD EPYC).", "The learned potential PET-MAD, finite-difference Hessian to precondition DFT's steps, 4 runs (63 atoms): 34 to 43 s each on 4 vCPUs (Intel Xeon), summing to 2.5 min.", "r²SCAN single point, 14 runs (63 atoms, 1 k-point, charged cell): 12 to 21 s each on 4 vCPUs (AMD EPYC), summing to 3.9 min.", "Together these used 2.4 vCPU-hours."]}}